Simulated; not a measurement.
{"formula": "Cu3Ga3Te4Se2", "space_group": "Cc", "property": "electric field gradients and quadrupole couplings", "method": {"name": "r²SCAN+rVV10", "program": "dft", "known_error": "In our tests on 74 crystals, 83 quadrupole couplings of various elements lay typically 10% from the measured ones, and within 25% four times in five, though small ones can be far off."}, "notes": ["The gradients are for atoms at rest. Vzz is the tensor's principal value of largest size. A coupling is the size of eQVzz/h, for the isotope's tabulated quadrupole moment Q (Stone, IAEA, INDC(NDS)-0833, 2021). A site's number counts its element's sites in the structure's order.", "Spin–orbit coupling is left out, which can move the gradients at and beside Te. In our tests it moved some heavy elements' by next to nothing, and Bi's in Bi₂Se₃ by over half.", "The remaining notes are on the crystal's structure and ground state.", "r²SCAN+rVV10 puts Cu's and Ag's filled d levels too high, so such a compound's gap is typically 0.6 to 1.1 eV too narrow, and can close.", "With spin–orbit coupling a gap in r²SCAN+rVV10 is usually too narrow, so it needn't be nearer the real one than the gap without."], "caution": "Some of these results are doubtful; see the notes after them.", "values": {"sites": {"Cu1": {"Vzz_1e21_V_per_m2": 0.94, "asymmetry": 0.53, "Vzz_axis": "at 77° to its shortest bond (to Se)", "isotope": "63Cu", "quadrupole_coupling_size_MHz": 4.99, "highest_NQR_line_MHz": 2.61}, "Cu2": {"Vzz_1e21_V_per_m2": 0.81, "asymmetry": 0.54, "Vzz_axis": "at 77° to its shortest bond (to Se)", "isotope": "63Cu", "quadrupole_coupling_size_MHz": 4.29, "highest_NQR_line_MHz": 2.25}, "Cu3": {"Vzz_1e21_V_per_m2": -0.49, "asymmetry": 0.63, "Vzz_axis": "at 31° to its shortest bond (to Se)", "isotope": "63Cu", "quadrupole_coupling_size_MHz": 2.61, "highest_NQR_line_MHz": 1.39}, "Ga1": {"Vzz_1e21_V_per_m2": -0.87, "asymmetry": 0.44, "isotope": "69Ga", "quadrupole_coupling_size_MHz": 3.61, "highest_NQR_line_MHz": 1.86}, "Ga2": {"Vzz_1e21_V_per_m2": 0.66, "asymmetry": 0.73, "isotope": "69Ga", "quadrupole_coupling_size_MHz": 2.73, "highest_NQR_line_MHz": 1.48}, "Ga3": {"Vzz_1e21_V_per_m2": 0.8, "asymmetry": 0.64, "isotope": "69Ga", "quadrupole_coupling_size_MHz": 3.33, "highest_NQR_line_MHz": 1.77}, "Te1": {"Vzz_1e21_V_per_m2": -30.2, "asymmetry": 0.63}, "Te2": {"Vzz_1e21_V_per_m2": -26.1, "asymmetry": 0.81}, "Te3": {"Vzz_1e21_V_per_m2": -29.6, "asymmetry": 0.63}, "Te4": {"Vzz_1e21_V_per_m2": -24.0, "asymmetry": 0.78}, "Se1": {"Vzz_1e21_V_per_m2": -15.9, "asymmetry": 0.89}, "Se2": {"Vzz_1e21_V_per_m2": -17.0, "asymmetry": 0.86}}}, "structure": {"cell": {"a": 20.266, "b": 8.293, "c": 7.149, "beta": 90.26}, "sites": [["Cu", "4a", 0, 0.1137, 0], ["Cu", "4a", 0.1652, 0.3595, 0.1943], ["Cu", "4a", 0.3195, 0.1232, 0.3523], ["Ga", "4a", 0.1593, 0.1178, 0.674], ["Ga", "4a", 0.3293, 0.3744, 0.8457], ["Ga", "4a", 0.4973, 0.1343, 0.029], ["Te", "4a", 0.0397, 0.3639, 0.1823], ["Te", "4a", 0.2006, 0.3774, 0.852], ["Te", "4a", 0.3676, 0.1191, 0.0253], ["Te", "4a", 0.3738, 0.3661, 0.5049], ["Se", "4a", 0.038, 0.1164, 0.6791], ["Se", "4a", 0.2011, 0.1178, 0.3504]], "relaxed_in": "r²SCAN+rVV10", "starting_structure": "a calculated one from the Alexandria database"}, "ground_state": {"method": "r²SCAN+rVV10", "program": "dft", "energy_above_hull_meV_per_atom": 17, "magnetic_order": "none"}, "notes_on_the_results": {"notes": ["By Löwdin's projections, Cu1's d orbitals hold 9.83 electrons, and dxy + dx²−y² − (dxz + dyz)/2 − dz² is 0.00, with z along the axis of Vzz; Cu2's d orbitals hold 9.83 electrons, and dxy + dx²−y² − (dxz + dyz)/2 − dz² is 0.00, with z along the axis of Vzz; Cu3's d orbitals hold 9.83 electrons, and dxy + dx²−y² − (dxz + dyz)/2 − dz² is +0.01, with z along the axis of Vzz. These counts move charge from anions to cations, so they compare only between sites with like neighbours, and to about 0.03 electron. A positive imbalance makes Vzz more positive, but uneven p orbitals, which aren't counted, often outweigh it.", "Where the asymmetry is near 1, Vzz's sign and axis say little.", "The remaining notes are on the crystal's structure and ground state.", "The ground state's band edges weren't searched for again with spin–orbit coupling, so its gap with that may be too wide."]}, "run_times": {"this_property": ["r²SCAN+rVV10 single point with electric field gradients (24 atoms, 75 k-points): 56 s on 16 vCPUs (AMD EPYC).", "r²SCAN+rVV10 single point (24 atoms, 75 k-points): 87 s on 16 vCPUs (AMD EPYC).", "Together these used 38 vCPU-minutes."]}}